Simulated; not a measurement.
{"formula": "Pb2O3", "space_group": "P2_1/c", "property": "core-level shift in X-ray photoemission", "of": {"line": "O 1s", "reference": "IrO₂, in space group 136"}, "method": {"name": "r²SCAN without spin–orbit coupling, with a core electron taken out of one atom in a supercell of 40 atoms, and the valence electrons relaxed (ΔSCF). Our own script subtracts the reference crystal's result", "program": "VASP 6.6.1, with our DFT code and pydefect 0.10.1 for a charged supercell's images", "known_error": "In our tests on 16 lines of oxides with a gap, 11 shifts were 0.4 to 1.5 eV above the measured ones, by 1.1 on average, and the others, which were Ti's and those of the narrow-gap Bi₂O₂Se, were up to 0.8 below them."}, "notes": ["The hole leaves the supercell charged. The screening part includes a correction of +0.37 eV for its periodic images, with the electrons' permittivity of 6.4 to 6.7 that our DFT code gives in r²SCAN.", "Counted from the valence band's top, as the known error's measurements of such crystals are too, a shift tells as much of that top as of the atom's charge. Counted from the Fermi level, as most spectra are, the line would lie higher by up to that top's real distance from the conduction band. The top is r²SCAN's, whose error differs between kinds of state, so a small shift between two crystals with unlike tops may be the functional's.", "The sites of O are numbered as the structure lists them, and a value without a site is the mean over its atoms.", "A positive shift is a higher binding energy than the reference's. The initial-state part is from the level's depth in the ground state, and the screening part is positive where the hole is screened less well than in the reference. Satellites, vibrations and surfaces are left out.", "The level's depth is from the crystal's own cell, and the screening part from two runs of the supercell with the same settings, with the hole and without. There the hole's atom is a species of its own, and the others may have softer PAW files.", "The reference was calculated at its measured structure.", "The remaining notes are on the crystal's structure and ground state.", "The gap in r²SCAN is typically 20 to 30% too narrow, by our tests."], "caution": "The crystal's structure or ground state is in some doubt; see the notes after the results.", "structure": {"cell": {"a": 7.601, "b": 5.673, "c": 7.879, "beta": 113.02}, "sites": [["Pb", "4e", 0.0871, 0.2457, 0.1165], ["Pb", "4e", 0.3876, 0.7423, 0.8499], ["O", "4e", 0.0629, 0.0697, 0.3584], ["O", "4e", 0.1907, 0.5899, 0.551], ["O", "4e", 0.3677, 0.1272, 0.7621]], "relaxed_in": "r²SCAN", "starting_structure": "a calculated one from the Materials Project"}, "values": {"binding_energy_from_the_valence_band_top_eV": 528.02, "binding_energy_shift_eV": -1.98, "initial_state_part_eV": -2.47, "screening_part_eV": 0.49, "binding_energy_from_the_valence_band_top_by_site_eV": {"O1": 528.18, "O2": 527.97, "O3": 527.9}, "binding_energy_shift_by_site_eV": {"O1": -1.82, "O2": -2.03, "O3": -2.1}, "initial_state_part_by_site_eV": {"O1": -2.34, "O2": -2.48, "O3": -2.59}, "screening_part_by_site_eV": {"O1": 0.52, "O2": 0.45, "O3": 0.48}, "counted_from": "the valence band's top", "reference_counted_from": "the Fermi level"}, "ground_state": {"method": "r²SCAN", "program": "our DFT code", "energy_above_hull_meV_per_atom": 9, "magnetic_order": "none"}, "notes_on_the_results": {"notes": ["The remaining notes are on the crystal's structure and ground state.", "Learned potentials relaxed some other structures of this formula and put them higher, and DFT didn't calculate them, so one may still be lower."]}, "run_times": {"this_property": ["Our DFT code, r²SCAN DFPT permittivity and Born charges with their ground state (20 atoms, 60 k-points, further k-points of its own for the field's response): 40 s on 16 vCPUs (AMD EPYC).", "pydefect, image-charge correction: 2 s on 4 vCPUs (AMD EPYC).", "Its runs, timed or not, include those on its reference."]}}